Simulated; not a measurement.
{"formula": "C17H16N2", "space_group": "I4_1", "property": "electric field gradients and quadrupole couplings", "method": {"name": "r²SCAN+rVV10", "program": "dft", "known_error": "In our tests on 74 crystals, 83 quadrupole couplings of various elements lay typically 10% from the measured ones, and within 25% four times in five, though small ones can be far off."}, "notes": ["The gradients are for atoms at rest. Vzz is the tensor's principal value of largest size. A coupling is the size of eQVzz/h, for the isotope's tabulated quadrupole moment Q (Stone, IAEA, INDC(NDS)-0833, 2021). A site's number counts its element's sites in the structure's order.", "Our tests had no ²H, and no ¹⁴N in a molecule. Where water or a CH₃, NH₃ or NH₄ group turns, a measured coupling is an average, and can be far smaller.", "The remaining notes are on the crystal's structure and ground state.", "In a crystal of molecules, the gap in r²SCAN+rVV10 was typically 35 to 45% narrower than by G₀W₀ in our tests."], "values": {"sites": {"C1": {"Vzz_1e21_V_per_m2": 2.03, "asymmetry": 0.21}, "C2": {"Vzz_1e21_V_per_m2": 2.37, "asymmetry": 0.55}, "C3": {"Vzz_1e21_V_per_m2": 2.94, "asymmetry": 0.23}, "C4": {"Vzz_1e21_V_per_m2": 3.13, "asymmetry": 0.33}, "C5": {"Vzz_1e21_V_per_m2": 1.0, "asymmetry": 0.11}, "C6": {"Vzz_1e21_V_per_m2": 3.04, "asymmetry": 0.09}, "C7": {"Vzz_1e21_V_per_m2": 3.26, "asymmetry": 0.15}, "C8": {"Vzz_1e21_V_per_m2": 3.1, "asymmetry": 0.13}, "C9": {"Vzz_1e21_V_per_m2": 3.02, "asymmetry": 0.1}, "H1": {"Vzz_1e21_V_per_m2": 2.93, "asymmetry": 0.06, "isotope": "2H", "quadrupole_coupling_size_MHz": 0.203, "highest_NQR_line_MHz": 0.155}, "H2": {"Vzz_1e21_V_per_m2": 2.82, "asymmetry": 0.04, "isotope": "2H", "quadrupole_coupling_size_MHz": 0.195, "highest_NQR_line_MHz": 0.148}, "H3": {"Vzz_1e21_V_per_m2": 2.81, "asymmetry": 0.03, "isotope": "2H", "quadrupole_coupling_size_MHz": 0.194, "highest_NQR_line_MHz": 0.147}, "H4": {"Vzz_1e21_V_per_m2": 2.77, "asymmetry": 0.08, "isotope": "2H", "quadrupole_coupling_size_MHz": 0.191, "highest_NQR_line_MHz": 0.147}, "H5": {"Vzz_1e21_V_per_m2": 2.81, "asymmetry": 0.02, "isotope": "2H", "quadrupole_coupling_size_MHz": 0.194, "highest_NQR_line_MHz": 0.147}, "H6": {"Vzz_1e21_V_per_m2": 2.91, "asymmetry": 0.06, "isotope": "2H", "quadrupole_coupling_size_MHz": 0.201, "highest_NQR_line_MHz": 0.153}, "H7": {"Vzz_1e21_V_per_m2": 2.84, "asymmetry": 0.06, "isotope": "2H", "quadrupole_coupling_size_MHz": 0.196, "highest_NQR_line_MHz": 0.15}, "H8": {"Vzz_1e21_V_per_m2": 2.85, "asymmetry": 0.06, "isotope": "2H", "quadrupole_coupling_size_MHz": 0.197, "highest_NQR_line_MHz": 0.15}, "N": {"Vzz_1e21_V_per_m2": -8.5, "asymmetry": 0.34, "Vzz_axis": "at 46° to its shortest bond (to C)", "isotope": "14N", "quadrupole_coupling_size_MHz": 4.2, "highest_NQR_line_MHz": 3.51}}}, "structure": {"cell": {"a": 10.194, "c": 13.411}, "sites": [["C", "4a", 0, 0, 0], ["C", "8b", 0.0052, 0.6595, 0.4913], ["C", "8b", 0.0054, 0.1712, 0.6536], ["C", "8b", 0.0059, 0.5731, 0.404], ["C", "8b", 0.0119, 0.1235, 0.936], ["C", "8b", 0.08, 0.8547, 0.575], ["C", "8b", 0.0807, 0.366, 0.5703], ["C", "8b", 0.0853, 0.7707, 0.4938], ["C", "8b", 0.0863, 0.2808, 0.651], ["H", "8b", 0.009, 0.1056, 0.7171], ["H", "8b", 0.0195, 0.21, 0.9837], ["H", "8b", 0.075, 0.8665, 0.8893], ["H", "8b", 0.0503, 0.1462, 0.3173], ["H", "8b", 0.0997, 0.1181, 0.8896], ["H", "8b", 0.0585, 0.6412, 0.8264], ["H", "8b", 0.151, 0.7903, 0.432], ["H", "8b", 0.1539, 0.3007, 0.7117], ["N", "8b", 0.0109, 0.6154, 0.3137]], "relaxed_in": "r²SCAN+rVV10", "starting_structure": "a measured one from the Crystallography Open Database"}, "ground_state": {"method": "r²SCAN+rVV10", "program": "dft", "energy_above_hull_meV_per_atom": 173, "magnetic_order": "none"}, "notes_on_the_results": {"notes": ["By Löwdin's projections, N's p orbital along the axis of Vzz holds 1.58 electrons, and the two across it 1.13 each on average. These counts move charge from anions to cations, so they compare only between sites with like neighbours, and to about 0.03 electron. In our tests such counts followed large changes of a gradient, but not always those of about 10%.", "The remaining notes are on the crystal's structure and ground state.", "Its volume ends 11% smaller than in the measured structure from which it began. The calculation leaves out thermal and zero-point expansion."]}, "run_times": {"this_property": ["r²SCAN+rVV10 single point with electric field gradients (70 atoms, 4×4×4 k-mesh): 40 s on 16 vCPUs (Intel Xeon).", "r²SCAN+rVV10 single point (70 atoms, 4×4×4 k-mesh): 36 s on 16 vCPUs (Intel Xeon).", "Together these used 20 vCPU-minutes."]}}